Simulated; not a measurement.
{"formula": "La4PtBr5", "space_group": "P-1", "property": "band gap", "method": {"name": "HSE06, without phonons or spin–orbit coupling, but for the values that name the coupling", "program": "dft", "known_error": "We have no test on such magnets, and in our tests on 44 magnetic insulators of 3d metals HSE06 missed the measured gap by 0.7 eV on average."}, "notes": ["Whether the gap is direct is judged in the zone of the magnetic cell, which is twice as large as the crystal's primitive cell and folds its bands.", "That is with the moments along c, and is only an estimate, since a magnet's band edges may be other states in the two methods.", "The remaining notes are on the crystal's structure and ground state.", "r²SCAN+rVV10 can choose the wrong magnetic order, or give one to a crystal that really has none."], "caution": "The crystal's structure or ground state is in some doubt; see the notes after the results.", "structure": {"cell": {"a": 8.181, "b": 8.666, "c": 10.091, "alpha": 115.07, "beta": 101.01, "gamma": 91.61}, "sites": [["La", "2i", 0.0723, 0.1772, 0.3541], ["La", "2i", 0.2407, 0.2246, 0.0033], ["La", "2i", 0.2607, 0.7786, 0.0033], ["La", "2i", 0.3955, 0.8232, 0.6461], ["Pt", "1a", 0, 0, 0], ["Pt", "1d", 0.5, 0, 0], ["Br", "1c", 0, 0.5, 0], ["Br", "1e", 0.5, 0.5, 0], ["Br", "2i", 0.1611, 0.547, 0.6658], ["Br", "2i", 0.1684, 0.1192, 0.6658], ["Br", "2i", 0.3304, 0.9002, 0.3419], ["Br", "2i", 0.3362, 0.4422, 0.3419]], "relaxed_in": "r²SCAN+rVV10", "starting_structure": "a calculated one from the Alexandria database"}, "values": {"band_gap_eV": 0.4, "gap_type": "indirect, but nearly direct", "least_direct_gap_eV": 0.42, "band_gap_with_spin_orbit_eV": 0.42, "sizes_of_the_largest_moments_within_atomic_spheres_μB": {"La": 0.21}}, "ground_state": {"method": "r²SCAN+rVV10", "program": "dft", "energy_above_hull_meV_per_atom": 6, "band_gap_eV": 0.18, "band_gap_with_spin_orbit_eV": 0.19, "magnetic_order": "antiferromagnetic"}, "notes_on_the_results": {"notes": ["The gap with spin–orbit coupling is HSE06's, plus the 0.02 eV that the coupling adds to the gap in r²SCAN+rVV10 on this structure.", "The coupling changes the ground state's gap by at most a third, and on average narrows its direct gaps by under a third of the least one, so the bands are taken not to be inverted by it.", "The remaining notes are on the crystal's structure and ground state.", "The crystal's relaxation began in space group C2/m with 10 atoms in the primitive cell, and didn't keep that symmetry.", "The pattern of the opposed spins is in doubt, since the order that was lowest in rougher runs seems to lack a change of structure by which the ground state gained.", "The ground state's band edges weren't searched for again with spin–orbit coupling, so its gap with that may be too wide."]}, "run_times": {"this_property": ["HSE06 single point with band energies, 7 runs (40 atoms, 4 k-points, spin-polarised): from 3.4 min (bands at 8 k-points) to 7.8 min (bands at 16 k-points) on 32 vCPUs (Intel Xeon), summing to 43 min.", "PBEsol+U single point (40 atoms, 4 k-points, spin-polarised): 95 s on 4 vCPUs (Intel Xeon).", "HSE06 single point (40 atoms, 4 k-points, spin-polarised): 82 s on 32 vCPUs (Intel Xeon).", "Together these used 24 vCPU-hours."]}}